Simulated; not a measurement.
{"formula": "LaRh2Sb2", "space_group": "P4/nmm", "property": "plasma frequency and Fermi velocity", "method": {"name": "r²SCAN", "program": "The DFT code and BoltzTraP2 26.3.1", "known_error": "In our tests on 28 metals, its plasma frequencies missed the measured ones by 13% in the median and were mostly too high, most of all in the magnets Fe and FeSn, at 1.7 and 2.6 times the measured."}, "notes": ["BoltzTraP2 interpolated the bands from 814 irreducible k-points. The sums over the Fermi surface are at 300 K, without spin–orbit coupling. The plasma frequency is Drude's, unscreened. All electrons are taken to have one mean free path λ, which isn't calculated. Correlations that make electrons heavier are left out.", "These are the figures of the magnetic order that is given, and can change much with that order.", "The remaining notes are on the crystal's structure and ground state.", "The magnetic orders were compared without spin–orbit coupling, which is strong on Rh, and can change which is lowest."], "caution": "The crystal's structure or ground state is in some doubt; see the notes after the results.", "values": {"plasma_frequency_eV": 3.5, "rms_fermi_velocity_1e5_m_per_s": 4.18, "resistivity_times_mean_free_path_1e-16_ohm_m2": 18.2, "lowest_plasma_frequency_eV": 2.26, "highest_plasma_frequency_eV": 3.97, "resistivity_times_mean_free_path_along_best_axis_1e-16_ohm_m2": 14.4, "resistivity_times_mean_free_path_along_worst_axis_1e-16_ohm_m2": 38.3}, "structure": {"origin_choice": 2, "cell": {"a": 4.568, "c": 10.447}, "sites": [["La", "2c", 0.25, 0.25, 0.2473], ["Rh", "2a", 0.75, 0.25, 0], ["Rh", "2c", 0.25, 0.25, 0.6207], ["Sb", "2b", 0.75, 0.25, 0.5], ["Sb", "2c", 0.25, 0.25, 0.8692]], "relaxed_in": "r²SCAN", "starting_structure": "a calculated one, made by putting other elements into a structure from the Materials Project or the Crystallography Open Database and relaxing it with the learned potential PET-OMat"}, "ground_state": {"method": "r²SCAN", "program": "dft", "energy_above_hull_meV_per_atom": 0, "magnetic_order": "antiferromagnetic", "kind_of_order_is_decided_in_this_method": false}, "notes_on_the_results": {"notes": ["The plasma frequency is 3.97 eV in the ab plane and 2.26 along c, with a root mean square of 3.50. On their own k-mesh, these sums have 0.58 states per eV and atom at the Fermi level.", "The resistivity times λ is 14.4 × 10⁻¹⁶ Ω m² in the ab plane and 38.3 along c, with a harmonic mean of 18.2.", "The remaining notes are on the crystal's structure and ground state.", "The magnetic order is undecided, since the lowest states are too close to rank with confidence. DFT often gives a metal weak moments that the real one lacks, so this one's may not be real."]}, "run_times": {"this_property": ["r²SCAN single point with band energies, 12 runs (20 atoms, 256 k-points, spin-polarised): from 37 s (bands at 30 k-points) to 2.7 min (bands at 320 k-points) on 16 vCPUs (AMD EPYC), summing to 20 min.", "BoltzTraP2, band interpolation and Boltzmann transport, 5 runs (20 atoms, 26 bands): from 6 s (30 irreducible k-points) to 18 s (814 irreducible k-points) on 4 vCPUs (AMD EPYC), summing to 47 s.", "Together these used 5.5 vCPU-hours."]}}